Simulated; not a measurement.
{"formula": "MgAu2", "space_group": "C2/m", "property": "electric field gradients and quadrupole couplings", "method": {"name": "r²SCAN", "program": "dft", "known_error": "These runs use's own PAW data, which differ from the ground state's."}, "notes": ["The gradients are for atoms at rest. Vzz is the tensor's principal value of largest size. A coupling is the size of eQVzz/h, for the isotope's tabulated quadrupole moment Q (Stone, IAEA, INDC(NDS)-0833, 2021). A site's number counts its element's sites in the structure's order.", "Spin–orbit coupling is left out, which can move the gradients at and beside Au. In our tests it moved some heavy elements' by next to nothing, and Bi's in Bi₂Se₃ by over half."], "caution": "Some of these results are doubtful; see the notes after them.", "structure": {"cell": {"a": 8.948, "b": 4.22, "c": 5.729, "beta": 104.65}, "sites": [["Mg", "4i", 0.3458, 0, 0.1923], ["Au", "2a", 0, 0, 0], ["Au", "2c", 0, 0, 0.5], ["Au", "4i", 0.3258, 0, 0.6917]], "relaxed_in": "r²SCAN", "starting_structure": "a calculated one from the Alexandria database"}, "values": {"sites": {"Mg": {"Vzz_1e21_V_per_m2": 0.35, "asymmetry": 0.9, "isotope": "25Mg", "quadrupole_coupling_size_MHz": 1.67, "highest_NQR_line_MHz": 0.449}, "Au1": {"Vzz_1e21_V_per_m2": 13.1, "asymmetry": 0.9, "Vzz_axis": "at 70° to its shortest bond (to Au)", "isotope": "197Au", "quadrupole_coupling_size_MHz": 173, "highest_NQR_line_MHz": 97.6}, "Au2": {"Vzz_1e21_V_per_m2": 11.6, "asymmetry": 0.12, "Vzz_axis": "along b", "isotope": "197Au", "quadrupole_coupling_size_MHz": 153, "highest_NQR_line_MHz": 76.6}, "Au3": {"Vzz_1e21_V_per_m2": 8.22, "asymmetry": 0.69, "Vzz_axis": "towards a neighbouring Mg", "isotope": "197Au", "quadrupole_coupling_size_MHz": 109, "highest_NQR_line_MHz": 58.5}}}, "ground_state": {"method": "r²SCAN", "program": "dft", "energy_above_hull_meV_per_atom": 18, "magnetic_order": "none"}, "notes_on_the_results": {"notes": ["By Löwdin's projections in the DFT code, Au1's d orbitals hold 9.80 electrons, and dxy + dx²−y² − (dxz + dyz)/2 − dz² is −0.02, with z along the axis of Vzz; Au2's d orbitals hold 9.80 electrons, and dxy + dx²−y² − (dxz + dyz)/2 − dz² is −0.01, with z along the axis of Vzz; Au3's d orbitals hold 9.81 electrons, and dxy + dx²−y² − (dxz + dyz)/2 − dz² is 0.00, with z along the axis of Vzz. These counts move charge from anions to cations, so they compare only between sites with like neighbours, and to about 0.03 electron. A positive imbalance makes Vzz more positive, but uneven p orbitals, which aren't counted, often outweigh it.", "The gradient at Au1, Au2 and Au3 is less sure than the known error says. Those of linear gold(I) were 11 to 38% too small, and those of square-planar gold(III) up to 1.9 mm/s off, most of all where the measured one is near zero.", "At Mg, a coarser mesh of k-points may change the gradient by up to a quarter, or by 0.04 × 10²¹ V/m² where it is small.", "Where the asymmetry is near 1, Vzz's sign and axis say little.", "The remaining notes are on the crystal's structure and ground state.", "Another structure of this formula, one from the Materials Project in space group Cmcm, lies 13 meV per atom below the crystal."]}, "run_times": {"this_property": ["r²SCAN single point with electric field gradients (6 atoms, 3,840 k-points): 61 s on 16 vCPUs (Intel Xeon).", "r²SCAN single point with electric field gradients on a coarser k-mesh as a check (6 atoms, 1,944 k-points): 2.1 min on 4 vCPUs (Intel Xeon).", "r²SCAN single point (6 atoms, 972 k-points): 56 s on 4 vCPUs (Intel Xeon).", "Together these used 28 vCPU-minutes."]}}